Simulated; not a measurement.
{"formula": "Fe5Ni5Ir2", "space_group": "C2/m", "property": "magnetic ground state among collinear orders", "method": {"name": "r²SCAN", "program": "dft", "known_error": "On metals of V to Ni other than oxides and halides in our tests, it told rightly whether a magnet has a net moment or is an antiferromagnet in 82 of 96, made strong magnets' net moments 14% too large on average, and gave moments to 13 of 22 that have no magnetic order. Its competing phases and elements may have used any of our builds. Put on one zero, their energies agreed within 0.13 meV per atom in nine of ten, but about one magnetic run in fifty ended in another state."}, "notes": ["The moments are spins alone, and a site's is that within a sphere whose radius is about 0.4 of its atom's shortest bond.", "A label such as Fe1 counts that element's sites, in the structure's order.", "The values with spin–orbit coupling rest on a further run, with no atom moved and the spins started along c. All the others leave it out.", "Moments that are too large can reverse the polarisation's sign, as they do in iron.", "r²SCAN puts the magnetic metals Cr, Fe and Co too low in energy beside many of their compounds, so one that has been made can seem unstable, most of all where that element is among its competing phases.", "In our tests r²SCAN made most magnetic metals' net moments too large, a few by over half. A weak moment can be several times too large, and even a large one may not be real."], "caution": "Some of these results are doubtful; see the notes after them.", "values": {"magnetic_order": "ferromagnetic", "kind_of_order_is_decided_in_this_method": false, "net_moment_μB_per_formula_unit": 19.85, "magnetisation_T": 1.62, "site_moments_μB": {"Fe1": 2.95, "Fe2": 3.14, "Fe3": 3.1, "Ni1": 0.76, "Ni2": 0.84, "Ni3": 0.82, "Ir": 0.58}, "spin_polarisation_at_fermi_level_percent": -40, "with_spin_orbit": {"sizes_of_spin_moments_μB": {"Fe": {"from": 2.96, "to": 3.14}, "Ni": {"from": 0.75, "to": 0.86}, "Ir": 0.56}, "net_spin_moment_μB_per_formula_unit": 19.86}, "without_it_on_the_same_k_points": {"sizes_of_spin_moments_μB": {"Fe": {"from": 2.96, "to": 3.15}, "Ni": {"from": 0.76, "to": 0.86}, "Ir": 0.6}, "net_spin_moment_μB_per_formula_unit": 20.07}, "list_of_orders": [{"order": "parallel spins", "energy_meV_per_magnetic_atom": 0}, {"order": "spins opposed in none of the Fe1–Fe3 pairs at 2.47 Å, none of the Fe1–Fe2 pairs at 2.48 Å, none of the Fe2–Fe3 pairs at 2.68 Å and all of the Fe2–Fe2 pairs at 3.54 Å", "energy_meV_per_magnetic_atom": 3.0}, {"order": "spins opposed in none of the Fe1–Fe3 pairs at 2.47 Å, none of the Fe1–Fe2 pairs at 2.48 Å, all of the Fe2–Fe3 pairs at 2.68 Å and none of the Fe2–Fe2 pairs at 3.54 Å", "energy_meV_per_magnetic_atom": 43}, {"order": "spins opposed in all of the Fe1–Fe3 pairs at 2.47 Å, none of the Fe1–Fe2 pairs at 2.48 Å, none of the Fe2–Fe3 pairs at 2.68 Å and none of the Fe2–Fe2 pairs at 3.54 Å", "energy_meV_per_magnetic_atom": 68}]}, "structure": {"cell": {"a": 11.202, "b": 3.695, "c": 7.834, "beta": 117.97}, "sites": [["Fe", "2a", 0, 0, 0], ["Fe", "4i", 0.0817, 0, 0.7555], ["Fe", "4i", 0.2428, 0, 0.2383], ["Ni", "2d", 0, 0.5, 0.5], ["Ni", "4i", 0.3314, 0, 0.0033], ["Ni", "4i", 0.4225, 0, 0.7578], ["Ir", "4i", 0.1652, 0, 0.5054]], "relaxed_in": "r²SCAN", "starting_structure": "a calculated one from the Alexandria database"}, "ground_state": {"method": "r²SCAN", "program": "dft", "energy_above_hull_meV_per_atom": 85}, "notes_on_the_results": {"notes": ["By their coarse meshes of k-points, the list's energies can be several meV off.", "The polarisation is averaged over about 0.1 eV, and is negative since it favours the minority spin.", "The magnetic order is undecided, since the lowest states are too close to rank with confidence. One of them has opposed spins and no net moment, and the values are for another.", "This is the lowest state found from 28 collinear starts. The list's distances and energies, per Fe or Ni atom, are from rougher runs with fewer k-points, on the structure relaxed from parallel spins. With the two compared states relaxed and with the full k-points, the best other state lies 1.5 meV per Fe or Ni atom higher. The list leaves out further states, from +63 up."]}}